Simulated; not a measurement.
{"formula": "Mn2Rh3Ir3", "space_group": "Pmmm", "property": "altermagnetism and spin splitting", "method": {"name": "r²SCAN", "program": "dft", "known_error": "Its classing of a given order agreed with a second analysis for all 137 antiferromagnets in our tests, so it is as sure as the calculated order and structure."}, "notes": ["In the calculated order, spins are parallel out to 3.80 Å, and opposed in all of the Mn–Mn pairs at 3.82 Å and in 2/3 at 5.38 Å. The real crystal's pattern can be another.", "The values leave out spin–orbit coupling.", "The remaining notes are on the crystal's structure and ground state.", "r²SCAN can give a metal moments that are too large, or that the real one lacks, and can choose the wrong order."], "values": {"is_altermagnet": false, "largest_spin_moment_within_a_sphere_μB": 3.56}, "structure": {"cell": {"a": 3.798, "b": 3.823, "c": 7.605}, "sites": [["Mn", "2q", 0, 0, 0.2499], ["Rh", "1e", 0, 0.5, 0], ["Rh", "2t", 0.5, 0.5, 0.2498], ["Ir", "1b", 0.5, 0, 0], ["Ir", "1d", 0.5, 0, 0.5], ["Ir", "1g", 0, 0.5, 0.5]], "relaxed_in": "r²SCAN", "starting_structure": "a calculated one from the Alexandria database"}, "ground_state": {"method": "r²SCAN", "program": "dft", "energy_above_hull_meV_per_atom": 20, "magnetic_order": "antiferromagnetic"}, "notes_on_the_results": {"notes": ["It isn't an altermagnet, since a translation takes one spin's atoms to the other's, which makes the two spins' bands the same at every k-point. None of the orders that were searched is one."]}}